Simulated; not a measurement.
{"formula": "GdAl3(BO3)4", "space_group": "R32", "property": "orbital make-up of the electronic states", "method": {"name": "r²SCAN, with Löwdin's projections of the states", "program": "our DFT code", "known_error": "In our tests on 61 crystals, our DFT code and VASP agreed within 0.05 eV on a centre and 1 point on a share nine times in ten, but another choice of orbitals often changes a share by 10 to 60% of itself, and typically moves a centre by 0.1 eV, or by 0.3 for an early metal's d and 0.7 for a metal's p."}, "notes": ["Our DFT code projects the states on free atoms' orbitals, made orthogonal by Löwdin's method, and our own script averages over energy, so counts and shares are approximate.", "A shell's centre is the mean energy of the middle 80% of its filled states, over all its element's atoms, and its marks are the means around their 10% and 90% points. Its count includes its share of the bonds, so a formally empty shell has one too.", "What a shell has below the lowest energy that is counted, as in the 2s bands of N, O and F, is left out, so its count can be short.", "r²SCAN puts Gd's filled 4f states about 3 eV too high, and its empty ones too low.", "Energies are from the valence-band top, and states are counted down to −12 eV. A shell may have gaps between its marks, so its centre is a mean and needn't be a level. Weight in a distant band can pull a mark far out, and the centre too.", "The shares of the highest filled and the lowest empty state are means over any states that are degenerate with them. Those within 0.3 eV can differ, since a flatter band nearby can outweigh that state.", "The rest of the states lies in shells that aren't named, such as most elements' outer s, or in no orbital, as between the atoms. Most metals' empty p shells aren't projected on, so their neighbours' counts and shares take in part of that weight.", "The d shell of Gd is wide enough to take in part of the neighbours' states, so its weight in the filled states can be too high.", "These states are calculated without spin–orbit coupling, which would split Gd 4f.", "The remaining notes are on the crystal's structure and ground state.", "The gap in r²SCAN is typically 20 to 30% too narrow, by our tests.", "r²SCAN can choose the wrong magnetic order, or give one to a crystal that really has none."], "caution": "The crystal's structure or ground state is in some doubt; see the notes after the results.", "structure": {"cell": {"a": 9.307, "c": 7.253}, "sites": [["Gd", "3a", 0, 0, 0], ["Al", "9d", 0.556, 0, 0], ["B", "3b", 0, 0, 0.5], ["B", "9e", 0.4424, 0, 0.5], ["O", "9e", 0.5908, 0, 0.5], ["O", "9e", 0.8513, 0, 0.5], ["O", "18f", 0.0335, 0.2185, 0.1898]], "relaxed_in": "r²SCAN", "starting_structure": "a measured one from the Crystallography Open Database"}, "values": {"filled_shells": {"Gd 5d": {"electrons_per_atom": 1.1, "centre_eV": -3.13, "lower_mark_eV": -6.1, "upper_mark_eV": -1.1}, "Gd 4f": {"electrons_per_atom": 7.1, "centre_eV": -2.61, "lower_mark_eV": -2.9, "upper_mark_eV": -2.0}, "Al 3p": {"electrons_per_atom": 0.7, "centre_eV": -4.51, "lower_mark_eV": -7.1, "upper_mark_eV": -1.8}, "B 2p": {"electrons_per_atom": 1.0, "centre_eV": -4.74, "lower_mark_eV": -6.5, "upper_mark_eV": -2.4}, "O 2p": {"electrons_per_atom": 5.0, "centre_eV": -2.99, "lower_mark_eV": -6.5, "upper_mark_eV": -0.6}}, "shares_within_0.3_eV_of_the_valence_band_top_percent": {"O 2p": 96, "B 2p": 1, "Gd 5d": 1, "the rest": 1}, "shares_within_0.3_eV_of_the_conduction_band_bottom_percent": {"Gd 4f": 98, "O 2p": 1, "the rest": 1}, "shares_of_the_highest_filled_state_percent": {"O 2p": 96, "B 2p": 1, "Gd 4f": 1, "Gd 5d": 1, "the rest": 1}, "shares_of_the_lowest_empty_state_percent": {"Gd 4f": 98, "B 2p": 1, "the rest": 1}, "other_spins_edge_below_the_valence_band_top_eV": 0.01, "other_spins_edge_above_the_conduction_band_bottom_eV": 1.46, "top_and_bottom_have_opposite_spins": true}, "ground_state": {"method": "r²SCAN", "program": "our DFT code", "energy_above_hull_meV_per_atom": 0, "magnetic_order": "ferromagnetic", "kind_of_order_is_decided_in_this_method": false}, "notes_on_the_results": {"notes": ["The remaining notes are on the crystal's structure and ground state.", "The magnetic order is undecided, since the lowest states are too close to rank with confidence."]}, "run_times": {"this_property": ["Our DFT code, r²SCAN single point with density of states (20 atoms, 5×5×5 k-mesh, 11×11×11 k-mesh for the density of states, spin-polarised): 46 s on 16 vCPUs (AMD EPYC)."]}}